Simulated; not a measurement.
{"formula": "KHF2", "space_group": "I4/mcm", "property": "the electronic and static permittivities, Born charges and optical vibrations at Γ", "method": {"name": "the dielectric response, starting from the crystal as relaxed in revPBE", "program": "our DFT code", "run_in": "revPBE", "as_run": ["Our DFT code calculated the response to a field and the vibrations at Γ by perturbation theory in revPBE, for the relaxed crystal."], "by_quantity": ["birefringence: revPBE, of the electrons alone, at long wavelengths; in size", "refractive index: revPBE, of the electrons alone, at long wavelengths"], "in_general": "Perturbation theory gives the electronic permittivity and, except in most magnets, the Born charges. Where it can't take the ground state's functional, another stands in. Harmonic vibrations give the ions' part. Against measurements, r²SCAN's electronic permittivity was typically 5% off (HSE06's 2%), at worst 31% high or 66% low, and the top frequency 3%. Across 120 crystals, r²SCAN's static permittivity was typically 4% off below 20, and 21% above. Our DFT code gives the electrons' response and force constants. A repeat uses VASP. Our own scripts take slopes where runs give only forces or Berry phases, impose symmetry and sum rules, find the modes, and apply Gonze and Lee's formulas."}, "notes": ["Our DFT code calculated the response to a field and the vibrations at Γ by perturbation theory in revPBE, for the relaxed crystal."], "structure": {"cell": {"a": 5.913, "c": 7.16}, "sites": [["K", "4a", 0, 0, 0.25], ["H", "4d", 0, 0.5, 0], ["F", "8h", 0.1379, 0.6379, 0]], "relaxed_in": "revPBE", "starting_structure": "a measured one from the Crystallography Open Database"}, "values": {"electronic_permittivity": 1.79, "static_permittivity": 9.1, "refractive_index": 1.34, "birefringence": 0.026, "lowest_optical_vibration_at_Γ_in_cm⁻¹": 84, "highest_vibration_at_Γ_without_the_longitudinal_shift_in_cm⁻¹": 1344, "highest_vibration_at_Γ_with_the_longitudinal_shift_in_cm⁻¹": 1644}, "notes_on_the_results": {"notes": ["Electronic permittivity ε∞, with the ions held: 1.82 in the plane of a and b and 1.75 along c, with a mean of 1.79. Well below the gap and above the vibrations, the mean gives a refractive index of 1.340, and the birefringence is 0.026, with the lower index for a field along c.", "Born charges in e, as means over directions: K +1.15, H +0.89 (principal values +0.29, +0.34 and +2.04), F −1.02 (principal values −1.52, −0.81 and −0.74).", "Static permittivity, with the ions free and the cell held: 9.96 in the plane of a and b and 7.30 along c, with a mean of 9.07. Of the 7.28 that the ions add to the mean, 4.72 comes from the vibration at 101 cm⁻¹ (kinetic energy 50% F and 49% K) and 1.83 from that at 102 cm⁻¹ (50% K and 49% F). The polar vibrations' mean frequency, weighted by what each adds and taken over inverse squares, is 106 cm⁻¹.", "Optical vibrations at Γ, without the longitudinal shift, in cm⁻¹: 84, 94 (×2), 101* (×2), 102*, 105, 106 (×2), 136, 141* (×2), 153, 612, 619, 1219* (×2), 1231*, 1270, 1344* (×2). Those marked * are infrared-active. The lowest one's kinetic energy is 97% F, and the highest one's 98% H. With the field that a long polar wave brings, the highest frequency in any direction is 1644 cm⁻¹."]}, "run_times": {"this_calculation": ["Our DFT code, revPBE DFPT Γ-point phonons, permittivity and Born charges with their ground state (8 atoms, 4×4×4 k-mesh): 47 s on 4 vCPUs (Intel Xeon)."]}}